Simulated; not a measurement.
{"formula": "Y2AgSi3", "space_group": "Fmmm", "property": "plasma frequency and Fermi velocity", "method": {"name": "r²SCAN", "program": "The DFT code and BoltzTraP2 26.3.1", "known_error": "In our tests on 28 metals, its plasma frequencies missed the measured ones by 13% in the median and were mostly too high, most of all in the magnets Fe and FeSn, at 1.7 and 2.6 times the measured."}, "notes": ["BoltzTraP2 interpolated the bands from 3154 irreducible k-points. The sums over the Fermi surface are at 300 K, without spin–orbit coupling. The plasma frequency is Drude's, unscreened. All electrons are taken to have one mean free path λ, which isn't calculated. Correlations that make electrons heavier are left out."], "values": {"plasma_frequency_eV": 2.78, "rms_fermi_velocity_1e5_m_per_s": 4.95, "resistivity_times_mean_free_path_1e-16_ohm_m2": 33.5, "lowest_plasma_frequency_eV": 2.63, "highest_plasma_frequency_eV": 3.03, "resistivity_times_mean_free_path_along_best_axis_1e-16_ohm_m2": 29.1, "resistivity_times_mean_free_path_along_worst_axis_1e-16_ohm_m2": 37.2}, "structure": {"cell": {"a": 8.174, "b": 8.214, "c": 14.197}, "sites": [["Y", "8f", 0.25, 0.25, 0.25], ["Y", "8g", 0.2423, 0, 0], ["Ag", "8i", 0, 0, 0.3341], ["Si", "8i", 0, 0, 0.1639], ["Si", "16m", 0, 0.2466, 0.0819]], "relaxed_in": "r²SCAN", "starting_structure": "a calculated one from the Open Quantum Materials Database"}, "ground_state": {"method": "r²SCAN", "program": "dft", "energy_above_hull_meV_per_atom": 0, "magnetic_order": "none"}, "notes_on_the_results": {"notes": ["The plasma frequency is 3.03 eV along b, 2.67 along c and 2.63 along a, with a root mean square of 2.78. On their own k-mesh, these sums have 0.24 states per eV and atom at the Fermi level.", "The resistivity times λ is 29.1 × 10⁻¹⁶ Ω m² along b, 35.5 along a and 37.2 along c, with a harmonic mean of 33.5."]}, "run_times": {"this_property": ["r²SCAN single point with band energies, 10 runs (12 atoms, 180 k-points): from 10 s (bands at 71 k-points) to 51 s (bands at 1,577 k-points) on 16 vCPUs (AMD EPYC), summing to 4.5 min.", "BoltzTraP2, band interpolation and Boltzmann transport, 5 runs (12 atoms, 5 bands): from 7 s (152 irreducible k-points) to 62 s (3,154 irreducible k-points) on 4 vCPUs (Intel Xeon), summing to 96 s.", "Together these used 79 vCPU-minutes."]}}